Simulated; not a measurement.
{"formula": "KBr", "space_group": "Fm-3m", "property": "the elastic constants, and the bulk, shear and Young's moduli", "method": {"name": "small strains, starting from the crystal as relaxed in optB86b-vdW", "program": "VASP 6.6.1", "run_in": "optB86b-vdW", "as_run": ["VASP strained the relaxed crystal, in optB86b-vdW."], "in_general": "The cell is strained slightly along each independent direction, its atoms are relaxed, and the elastic constants are read from the stresses, in the ground state's own method and magnetic order. The moduli are Hill's means for a dense polycrystal at 0 K. They say how a perfect crystal gives at first, and nothing of when it yields or breaks. Our DFT code, VASP or ABINIT gives the forces and stresses, and our own scripts fit the constants to them. Outside our DFT code they also relax the atoms, and they correct VASP's stress for its cutoff."}, "notes": ["VASP strained the relaxed crystal, in optB86b-vdW."], "caution": "Some of these results are doubtful; see the notes after them.", "values": {"bulk_modulus_in_GPa": 16, "shear_modulus_in_GPa": 9, "Young's_modulus_in_GPa": 22}, "structure": {"cell": {"a": 6.56}, "sites": [["K", "4a", 0, 0, 0], ["Br", "4b", 0.5, 0.5, 0.5]], "relaxed_in": "optB86b-vdW", "starting_structure": "a measured one from the Crystallography Open Database"}, "notes_on_the_results": {"notes": ["Elastic constants in GPa (atoms relaxed under strains of about 1%): C₁₁ = 41.8, C₁₂ = 3.7, C₄₄ = 4.8.", "A polycrystal, by Hill's mean: bulk modulus 16.4 GPa, shear modulus 8.7 GPa, Young's modulus 22.2 GPa, Poisson's ratio 0.28. The crystal is so anisotropic that the mean is only a rough guide, since Reuss's and Voigt's bounds put the shear modulus between 6.9 and 10.5 GPa."]}, "run_times": {"this_calculation": ["The learned potential PET-OMat, finite-difference Hessian to precondition DFT's relaxation, 2 runs (2 atoms): 1 s each on 4 vCPUs (AMD EPYC).", "VASP, optB86b-vdW relaxation in a fixed cell for the elastic constants, 2 runs (2 atoms, 7×7×7 k-mesh, 1 step): 15 to 16 s each on 16 vCPUs (AMD EPYC).", "Together these used 8.4 vCPU-minutes."]}}